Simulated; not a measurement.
{"formula": "Sr7Hf(BO3)6", "space_group": "R-3", "property": "point defect", "of": {"defect": "Al on Hf's site"}, "method": {"name": "HSE06 supercell at one k-point, with the atoms held where r²SCAN left them after a search in PBEsol, and corrected for its size", "program": "VASP 6.6.1, with our DFT code for the band gap and the permittivities, and pydefect 0.10.1 for the correction", "known_error": "Only two deep acceptors' levels were checked, which were 0.06 and 0.13 eV deeper than measured; it binds localised holes less deeply than our study in r²SCAN, by up to 2 eV in the widest gaps."}, "notes": ["Charges from +1 to −1 were calculated, in a supercell of 64 atoms whose images lie 9.6 Å apart. There, at one mean-value k-point, away from Γ, VASP relaxed nine defect structures with PBEsol, and then, with r²SCAN, the best at each charge that the defect held. A relaxation stops, often at its first step in the second functional, once it is predicted to gain under 4 meV more in the first or 8 meV in the second, and that gain is counted. One that runs out of steps may have up to 50 meV left. The size correction (after Kumagai and Oba) uses a static permittivity of 10.5 to 11.1 by axis.", "Only the nearest neighbours are listed, so longer bonds may be left out.", "The remaining notes are on the crystal's structure and ground state.", "The gap in r²SCAN is typically 20 to 30% too narrow, by our tests."], "caution": "Some of these results are doubtful; see the notes after them.", "values": {"host_band_gap_eV": 6.12, "stable_charges": [0, -1], "further_charges_may_be_stable": true, "transition_levels": [{"charges": "0/-1", "above_valence_band_eV": 0.83, "below_conduction_band_eV": 5.3}]}, "structure": {"cell": {"a": 12.497, "c": 9.413}, "sites": [["Sr", "3a", 0, 0, 0], ["Sr", "18f", 0.0406, 0.4628, 0.316], ["Hf", "3b", 0, 0, 0.5], ["B", "18f", 0.0553, 0.1988, 0.2429], ["O", "18f", 0.0067, 0.7428, 0.7992], ["O", "18f", 0.0399, 0.1561, 0.3844], ["O", "18f", 0.0475, 0.8669, 0.1581]], "relaxed_in": "r²SCAN", "starting_structure": "a calculated one from the Materials Cloud three-dimensional crystals database, as copied in the data set Massive Atomic Diversity"}, "ground_state": {"method": "r²SCAN", "program": "our DFT code", "energy_above_hull_meV_per_atom": 0, "magnetic_order": "none"}, "notes_on_the_results": {"notes": ["VASP then ran HSE06 on two of the defect's structures and on the perfect cell, with the atoms held. Those are the states that were stable in r²SCAN or might become so, and the hybrid hasn't tested any other charge. The valence-band top is the perfect cell's highest level, moved by r²SCAN's step from its k-point to the true top, and the gap of 6.1 eV is HSE06's by our DFT code. These values leave out spin–orbit coupling, which hardly changes the ground state's gap.", "As the Fermi level rises through the gap, the defect's charge goes from 0 to −1. (0/−1) lies 0.83 eV above the valence-band top and 5.30 eV below the conduction-band bottom. No positive state was found to be stable in the gap (but no starting structure put a second hole into the first one's distortion).", "Counting from the valence-band top, the study from r²SCAN's energies, in the same gap, has (0/−1) at 1.69 eV. That study's energy at a charge of 0 isn't plain r²SCAN's, whose self-interaction tends to spread a carrier. The trapped hole's energy is taken from its orbital, as calculated in the same structure without that carrier.", "At a charge of −1, it has 6 O at 1.94 Å, where Hf had 6 O at 2.07 Å. At a charge of 0, with one unpaired electron and 90% of the atoms' spin on two O, it has 6 O at 1.91 to 1.96 Å, where Hf had 6 O at 2.07 Å.", "With self-interaction taken out, the study in r²SCAN traps a hole 1.69 eV from the valence-band top, at a charge of 0. Methods can differ by half an eV or more on such a carrier, even on one structure.", "HSE06 often makes so wide a gap too narrow, by a few tenths of an eV or, in the widest, by over 2 eV, so levels may lie further from one edge or both than is given, and one just inside the true gap may be missed."]}, "run_times": {"this_property": ["Our DFT code, HSE06 single point with band energies (32 atoms, 3×3×3 k-mesh, bands at 1 k-point): 1.9 min on 16 vCPUs (AMD EPYC).", "Our DFT code, r²SCAN single point with band energies (32 atoms, 54 k-points, bands at 4 k-points): 10 s on 16 vCPUs (AMD EPYC).", "Our DFT code, r²SCAN DFPT Γ-point phonons, permittivity and Born charges with their ground state (32 atoms, 3×3×3 k-mesh, further k-points of its own for the field's response): 76 s on 16 vCPUs (AMD EPYC).", "pydefect, finite-size charge corrections, 17 runs: 2 to 3 s each on 4 vCPUs (AMD EPYC), summing to 41 s.", "Its runs, timed or not, include those on the perfect crystal, and the semilocal search for the defect's structures."]}}